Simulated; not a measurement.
{"formula": "LiRhO2", "space_group": "Fd-3m", "property": "Bader charges", "method": {"name": "r²SCAN, with Bader's analysis of the density", "program": "our DFT code", "known_error": "In our tests on over 100 crystals, our DFT code's and VASP's mean charges of an element differed by 0.01 e in the median, and by about 0.3 e at most, in perchlorates, where our DFT code's match a calculation with all the electrons."}, "notes": ["A Bader charge is not an oxidation state: in a salt it's usually smaller, and in an alloy it also counts how the atoms share the space.", "Our own script averages the atoms' charges, and gives any maximum of the density on a bond between two like atoms of a non-metal or metalloid to those atoms.", "The remaining notes are on the crystal's structure and ground state.", "A real form can lie above another if it is made at high pressure or temperature. DFT can also misrank two forms, as r²SCAN puts rutile above anatase, and hcp Co above bcc.", "In our tests on compounds of Rh, Ir, Pd, Pt or Au with oxygen or a halogen, the gap in r²SCAN was typically 30 to 50% narrower than HSE06's, which may itself be too wide."], "structure": {"origin_choice": 2, "cell": {"a": 8.479}, "sites": [["Li", "16c", 0, 0, 0], ["Rh", "16d", 0.5, 0.5, 0.5], ["O", "32e", 0.2571, 0.2571, 0.2571]], "relaxed_in": "r²SCAN", "starting_structure": "a calculated one from the Materials Project"}, "values": {"mean_charges_e": {"Li": 0.92, "Rh": 1.3, "O": -1.11}, "mean_basin_volumes_Å3": {"Li": 3.1, "Rh": 11.5, "O": 11.7}}, "ground_state": {"method": "r²SCAN", "program": "our DFT code", "energy_above_hull_meV_per_atom": 8, "magnetic_order": "none"}, "notes_on_the_results": {"notes": ["The remaining notes are on the crystal's structure and ground state.", "The crystal lies 8 meV per atom above another structure of this formula, a measured one (COD 1008161) in space group R-3m."]}, "run_times": {"this_property": ["Our DFT code, r²SCAN single point with Bader charges (16 atoms, 7×7×7 k-mesh): 9 s on 4 vCPUs (AMD EPYC)."]}}